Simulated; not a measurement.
{"formula": "MgFeIr6", "space_group": "P4/mmm", "property": "Bader charges", "method": {"name": "r²SCAN, with Bader's analysis of the density", "program": "our DFT code", "known_error": "In our tests on over 100 crystals, our DFT code's and VASP's mean charges of an element differed by 0.01 e in the median, and by about 0.3 e at most, in perchlorates, where our DFT code's match a calculation with all the electrons."}, "notes": ["Sites are numbered by element in the order of the structure's list, and are given only where an element's atoms differ by 0.05 e or more.", "A Bader charge is not an oxidation state: in a salt it's usually smaller, and in an alloy it also counts how the atoms share the space.", "Our own script averages the atoms' charges, and gives any maximum of the density on a bond between two like atoms of a non-metal or metalloid to those atoms.", "Electrons between the atoms, as in an electride, count as an atom's unless the density has a maximum there.", "The values leave out spin–orbit coupling.", "The remaining notes are on the crystal's structure and ground state.", "r²SCAN puts the magnetic metals Cr, Fe and Co too low in energy beside many of their compounds, so one that has been made can seem unstable, most of all where that element is among its competing phases.", "r²SCAN can give a metal moments that are too large, or that the real one lacks, and can choose the wrong order."], "values": {"mean_charges_e": {"Mg": 1.65, "Fe": 0.93, "Ir": -0.43}, "charges_of_unlike_sites_e": {"Ir1": -0.59, "Ir2": -0.29, "Ir3": -0.43}, "mean_basin_volumes_Å3": {"Mg": 4.6, "Fe": 8.9, "Ir": 16.6}}, "structure": {"cell": {"a": 3.835, "c": 7.681}, "sites": [["Mg", "1a", 0, 0, 0], ["Fe", "1b", 0, 0, 0.5], ["Ir", "1c", 0.5, 0.5, 0], ["Ir", "1d", 0.5, 0.5, 0.5], ["Ir", "4i", 0, 0.5, 0.2571]], "relaxed_in": "r²SCAN", "starting_structure": "a calculated one from the Alexandria database"}, "ground_state": {"method": "r²SCAN", "program": "our DFT code", "energy_above_hull_meV_per_atom": 82, "magnetic_order": "antiferromagnetic"}, "run_times": {"this_property": ["Our DFT code, r²SCAN single point with Bader charges (16 atoms, 400 k-points, spin-polarised): 37 s on 16 vCPUs (Intel Xeon)."]}}